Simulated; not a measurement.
{"formula": "ZrPd2Zn2", "space_group": "C2/m", "property": "optical response and colour of a metal", "method": {"name": "r²SCAN", "program": "dft", "known_error": "In our tests on 21 metals, its reflectance near 633 nm missed the measured one by 4 percentage points in the median, but by 19 to 28 in copper, TiN and AuAl₂, and in an earlier test by 38 in VN."}, "notes": ["The spectrum is that of independent particles, without local fields or spin–orbit coupling. The free electrons' damping isn't calculated, but taken as 0.1 eV. The transitions between bands are smeared by 0.1 eV, and their lifetimes, which would smooth peaks and dips, are left out.", "A reflectance is a flat surface's at normal incidence, and the colour is that of its mirror reflection in daylight. They and ε are means over polarisations. The film is free-standing and has that mean ε, and the sunlight is AM1.5G. The sphere is far smaller than the wavelength, and a value for a range is a mean over photon energy. The dip is the lowest clear local minimum from 390 to 750 nm, and its place is only rough.", "The lowest plasmon is taken as the first energy at which ε₁ rises through zero with an ε₂ under 2, or under 5 if that zero is sharp. The strongest peak of energy loss can lie far higher. Over 8 eV ε₁ often grazes zero, so the plasmon can be many eV wide, and another zero could have counted. Its energy hasn't been tested against measurement."], "structure": {"cell": {"a": 8.686, "b": 4.099, "c": 6.095, "beta": 133.77}, "sites": [["Zr", "2a", 0, 0, 0], ["Pd", "4i", 0.2082, 0, 0.7908], ["Zn", "4i", 0.4221, 0, 0.6109]], "relaxed_in": "r²SCAN", "starting_structure": "a calculated one from the Alexandria database"}, "values": {"unscreened_plasma_energy_of_free_electrons_eV": 4.37, "least_unscreened_plasma_energy_over_polarisations_eV": 3.65, "polarisation_of_plasmon_and_onset": "in the direction in which the crystal conducts best", "lowest_plasmon_eV": 12.9, "interband_onset_eV": null, "reflectance_percent": {"450 nm": 50, "550 nm": 56, "633 nm": 57, "650 nm": 57}, "permittivity_at_633_nm": {"ε1": -1.4, "ε2": 23}, "dip_in_reflectance": {"wavelength_nm": 390, "reflectance_percent": 43}, "interband_ε2": {"0.5 eV": 29, "0.75 eV": 29, "1 eV": 30, "1.25 eV": 34, "1.5 eV": 28, "2 eV": 22, "3 eV": 12, "5 eV": 9.2}, "plasmonic_quality_−ε1/ε2_at_633_nm": 0.06, "colour_CIELAB": {"L*": 79, "a*": 0, "b*": 6, "C*": 6}, "sunlight_absorbed_by_an_opaque_piece_percent": 43, "daylight_through_a_10_nm_film_percent": 23, "width_of_hyperbolic_range_eV": 0.0, "absorption_of_a_small_sphere_in_water_um2_per_um3": {"400 to 700 nm": 16, "700 to 1350 nm": 4.6}, "mean_interband_ε2_from_800_to_2500_nm": 30}, "ground_state": {"method": "r²SCAN", "program": "dft", "energy_above_hull_meV_per_atom": 55, "magnetic_order": "none"}, "notes_on_the_results": {"notes": ["The free electrons' plasma energy is 4.37 eV (5.0 along b, 4.3 nearly perpendicular to the ab plane and 3.7 at 5° from a). The plasmon is given for light polarised in the direction in which the crystal conducts best. That polarisation's ε₁ first rises through zero at 2.99 eV, but with an ε₂ of 11 that is too damped to count as a plasmon. The lowest zero that is sharp, or has little loss, is the plasmon at 12.90 eV.", "Up to 8 eV, the mean ε₂ of the transitions between bands has a local peak of 35 at 1.2 eV. For light polarised in the direction in which the crystal conducts best, the ε₂ of the transitions between bands is already over 1 at 0.3 eV, the lowest energy that is looked at, so no onset is given. A clear window, in which it stays under 1 just above the plasmon, is looked for only where the plasmon lies under 5 eV.", "At 633 nm, by axis, ε is −3.9 + 21i along b, −2.8 + 23i at 15° from a and 2.5 + 24i at 29° from c. Depending on the polarisation, the reflectance runs from 55 to 58%, a contrast of 3 points.", "The absorption of a small sphere of it in water has no strong, clear peak between 0.5 and 5 eV, but rises to 57 μm² per μm³ by 5 eV. The sphere's plasmon needs ε₁ near −3.5 and a small ε₂.", "From 0.66 eV to 2.24 eV, ε₁ is negative for one polarisation and positive for another, and that is the widest of several such stretches. But to count as hyperbolic it has to be larger in size than ε₂ in both, and no such range is 0.05 eV wide. Within that stretch it comes nearest at 0.76 eV, where ε is −12 + 40i along b and 9.1 + 28i at 16° from c."]}, "run_times": {"this_property": ["r²SCAN single point with independent-particle optics (5 atoms, 768 k-points, 384-point k-mesh for the optics, 77 bands, k·p interpolation between the k-points): 1.7 min on 4 vCPUs (AMD EPYC)."]}}